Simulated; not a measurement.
{"formula": "LiH", "space_group": "Fm-3m", "property": "relaxed structure and ground state", "method": {"name": "r²SCAN", "program": "ABINIT 10.8.3", "in_general": "The crystal is relaxed with density functional theory in ABINIT, a plane-wave PAW code, using r²SCAN, a meta-GGA functional, with spin. DFT starts from a learned potential's guess (PET-MAD or PET-OMat) where that lies near the starting structure, and from the starting structure too where the guess goes far. A few collinear magnetic orders are tried wherever a moment survives, and the relaxation keeps the starting symmetry unless such an order lowers it. All this is at 0 K, for perfectly ordered crystals, without zero-point energy, spin–orbit coupling, a Hubbard U or long-range dispersion forces. ABINIT's PAW files are the JTH set, which was made with PBE."}, "structure": {"cell": {"a": 4.012}, "sites": [["Li", "4a", 0, 0, 0], ["H", "4b", 0.5, 0.5, 0.5]], "relaxed_in": "r²SCAN", "starting_structure": "a measured one, of the deuterated compound, from the Crystallography Open Database", "before_relaxation": {"space_group": "Fm-3m", "cell": {"a": 4.074}, "sites": [["Li", "4a", 0, 0, 0], ["H", "4b", 0.5, 0.5, 0.5]]}}, "values": {"volume_Å3_per_atom": 8.07, "density_g_per_cm3": 0.82, "formation_energy_eV_per_atom": -0.468, "band_gap_eV": 3.63, "least_direct_gap_eV": 3.63, "magnetic_order": "none"}, "measured": ["Measured at an unlisted temperature: a = 4.074 Å (Wu et al., Acta Crystallographica B, 2007; COD 2102764). That crystal had deuterium in place of hydrogen. The relaxed volume is 4.5% smaller."], "notes_on_the_results": {"notes": ["Relaxed LiH: space group Fm-3m, 2 atoms in the primitive cell, 8.07 Å³ per atom, 0.82 g/cm³", "Neighbours: Li has 6 H at 2.01 Å [LiH₆ octahedron]. H has 6 Li at 2.01 Å. The shortest Li–Li distance is 2.84 Å.", "Formation energy: −0.468 eV per atom, from bcc Li (space group Im-3m) and H₂ molecules.", "Magnetism: no moments survive from a start with parallel spins.", "Band gap (r²SCAN): 3.63 eV, direct, at X."]}, "run_times": {"this_calculation": ["ABINIT, r²SCAN single point, 2 runs (2 atoms): 16 s (11×11×11 k-mesh) and 21 s (7×7×7 k-mesh, spin-polarised, light settings) on 16 vCPUs.", "The learned potential PET-OMat, finite-difference Hessian to precondition DFT's relaxation (2 atoms): 9 s on 4 vCPUs (AMD EPYC).", "ABINIT, r²SCAN relaxation (2 atoms, 7×7×7 k-mesh, 3 steps): 35 s on 16 vCPUs (AMD EPYC).", "ABINIT, r²SCAN single point with band energies (2 atoms, 8×8×8 k-mesh, bands at 145 k-points): 33 s on 16 vCPUs (AMD EPYC).", "Together these used 29 vCPU-minutes."]}}